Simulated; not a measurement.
{"formula": "C16H18O3", "space_group": "P2_1", "property": "electric field gradients and quadrupole couplings", "method": {"name": "r²SCAN+rVV10", "program": "dft", "known_error": "In our tests on 74 crystals, 83 quadrupole couplings of various elements lay typically 10% from the measured ones, and within 25% four times in five, though small ones can be far off."}, "notes": ["The gradients are for atoms at rest. Vzz is the tensor's principal value of largest size. A coupling is the size of eQVzz/h, for the isotope's tabulated quadrupole moment Q (Stone, IAEA, INDC(NDS)-0833, 2021). A site's number counts its element's sites in the structure's order.", "Our tests had no ²H. Where water or a CH₃, NH₃ or NH₄ group turns, a measured coupling is an average, and can be far smaller.", "The remaining notes are on the crystal's structure and ground state.", "In a crystal of molecules, the gap in r²SCAN+rVV10 was typically 35 to 45% narrower than by G₀W₀ in our tests."], "caution": "Some of these results are doubtful; see the notes after them.", "structure": {"cell": {"a": 9.155, "b": 7.308, "c": 9.541, "beta": 90.3}, "sites": [["C", "2a", 0.0106, 0, 0.454], ["C", "2a", 0.082, 0.5124, 0.9759], ["C", "2a", 0.143, 0.3853, 0.0879], ["C", "2a", 0.1902, 0.5257, 0.8554], ["C", "2a", 0.2057, 0.0458, 0.6155], ["C", "2a", 0.2488, 0.6059, 0.2635], ["C", "2a", 0.2642, 0.0186, 0.7488], ["C", "2a", 0.2846, 0.1458, 0.5171], ["C", "2a", 0.2842, 0.4595, 0.1533], ["C", "2a", 0.3427, 0.5519, 0.9059], ["C", "2a", 0.3652, 0.7534, 0.2838], ["C", "2a", 0.3866, 0.5275, 0.0394], ["C", "2a", 0.404, 0.0817, 0.7817], ["C", "2a", 0.4226, 0.2118, 0.552], ["C", "2a", 0.4558, 0.0519, 0.9275], ["C", "2a", 0.4862, 0.1793, 0.6824], ["H", "2a", -0.0081, 0.1454, 0.4336], ["H", "2a", 0.0246, 0.965, 0.0618], ["H", "2a", 0.0642, 0.6489, 0.0198], ["H", "2a", 0.0812, 0.9437, 0.3724], ["H", "2a", 0.0648, 0.3622, 0.1725], ["H", "2a", 0.0933, 0.4277, 0.5469], ["H", "2a", 0.1615, 0.635, 0.7817], ["H", "2a", 0.146, 0.6727, 0.2344], ["H", "2a", 0.1678, 0.2528, 0.0404], ["H", "2a", 0.1884, 0.3986, 0.7933], ["H", "2a", 0.2017, 0.9469, 0.8277], ["H", "2a", 0.2296, 0.5328, 0.3617], ["H", "2a", 0.2428, 0.1738, 0.413], ["H", "2a", 0.3321, 0.8442, 0.3689], ["H", "2a", 0.3699, 0.8375, 0.1891], ["H", "2a", 0.3616, 0.2102, 0.1619], ["H", "2a", 0.4233, 0.5918, 0.8284], ["H", "2a", 0.481, 0.2909, 0.474], ["O", "2a", 0.0717, 0.9713, 0.5899], ["O", "2a", 0.3558, 0.3129, 0.227], ["O", "2a", 0.3635, 0.0455, 0.0216]], "relaxed_in": "r²SCAN+rVV10", "starting_structure": "a measured one from the Crystallography Open Database"}, "values": {"sites": {"C1": {"Vzz_1e21_V_per_m2": 4.4, "asymmetry": 0.09}, "C2": {"Vzz_1e21_V_per_m2": 0.46, "asymmetry": 0.71}, "C3": {"Vzz_1e21_V_per_m2": -0.65, "asymmetry": 0.45}, "C4": {"Vzz_1e21_V_per_m2": 0.36, "asymmetry": 0.8}, "C5": {"Vzz_1e21_V_per_m2": -3.53, "asymmetry": 0.22}, "C6": {"Vzz_1e21_V_per_m2": -0.66, "asymmetry": 0.54}, "C7": {"Vzz_1e21_V_per_m2": 2.29, "asymmetry": 0.11}, "C8": {"Vzz_1e21_V_per_m2": 2.58, "asymmetry": 0.25}, "C9": {"Vzz_1e21_V_per_m2": 3.23, "asymmetry": 0.28}, "C10": {"Vzz_1e21_V_per_m2": 4.15, "asymmetry": 0.23}, "C11": {"Vzz_1e21_V_per_m2": -0.96, "asymmetry": 0.63}, "C12": {"Vzz_1e21_V_per_m2": 1.97, "asymmetry": 0.84}, "C13": {"Vzz_1e21_V_per_m2": 2.22, "asymmetry": 0.44}, "C14": {"Vzz_1e21_V_per_m2": 2.98, "asymmetry": 0.03}, "C15": {"Vzz_1e21_V_per_m2": 4.89, "asymmetry": 0.24}, "C16": {"Vzz_1e21_V_per_m2": 2.77, "asymmetry": 0.22}, "H1": {"Vzz_1e21_V_per_m2": 2.64, "asymmetry": 0.09, "isotope": "2H", "quadrupole_coupling_size_MHz": 0.182, "highest_NQR_line_MHz": 0.141}, "H2": {"Vzz_1e21_V_per_m2": 2.74, "asymmetry": 0.02, "isotope": "2H", "quadrupole_coupling_size_MHz": 0.189, "highest_NQR_line_MHz": 0.143}, "H3": {"Vzz_1e21_V_per_m2": 2.74, "asymmetry": 0.02, "isotope": "2H", "quadrupole_coupling_size_MHz": 0.19, "highest_NQR_line_MHz": 0.143}, "H4": {"Vzz_1e21_V_per_m2": 2.69, "asymmetry": 0.08, "isotope": "2H", "quadrupole_coupling_size_MHz": 0.186, "highest_NQR_line_MHz": 0.143}, "H5": {"Vzz_1e21_V_per_m2": 2.71, "asymmetry": 0.03, "isotope": "2H", "quadrupole_coupling_size_MHz": 0.188, "highest_NQR_line_MHz": 0.142}, "H6": {"Vzz_1e21_V_per_m2": 2.74, "asymmetry": 0.09, "isotope": "2H", "quadrupole_coupling_size_MHz": 0.19, "highest_NQR_line_MHz": 0.146}, "H7": {"Vzz_1e21_V_per_m2": 2.73, "asymmetry": 0.02, "isotope": "2H", "quadrupole_coupling_size_MHz": 0.188, "highest_NQR_line_MHz": 0.142}, "H8": {"Vzz_1e21_V_per_m2": 2.74, "asymmetry": 0.05, "isotope": "2H", "quadrupole_coupling_size_MHz": 0.19, "highest_NQR_line_MHz": 0.145}, "H9": {"Vzz_1e21_V_per_m2": 2.64, "asymmetry": 0.03, "isotope": "2H", "quadrupole_coupling_size_MHz": 0.182, "highest_NQR_line_MHz": 0.138}, "H10": {"Vzz_1e21_V_per_m2": 2.63, "asymmetry": 0.02, "isotope": "2H", "quadrupole_coupling_size_MHz": 0.182, "highest_NQR_line_MHz": 0.137}, "H11": {"Vzz_1e21_V_per_m2": 2.9, "asymmetry": 0.06, "isotope": "2H", "quadrupole_coupling_size_MHz": 0.2, "highest_NQR_line_MHz": 0.153}, "H12": {"Vzz_1e21_V_per_m2": 2.77, "asymmetry": 0.03, "isotope": "2H", "quadrupole_coupling_size_MHz": 0.191, "highest_NQR_line_MHz": 0.145}, "H13": {"Vzz_1e21_V_per_m2": 2.84, "asymmetry": 0.05, "isotope": "2H", "quadrupole_coupling_size_MHz": 0.196, "highest_NQR_line_MHz": 0.149}, "H14": {"Vzz_1e21_V_per_m2": 2.74, "asymmetry": 0.05, "isotope": "2H", "quadrupole_coupling_size_MHz": 0.189, "highest_NQR_line_MHz": 0.144}, "H15": {"Vzz_1e21_V_per_m2": 2.6, "asymmetry": 0.02, "isotope": "2H", "quadrupole_coupling_size_MHz": 0.179, "highest_NQR_line_MHz": 0.136}, "H16": {"Vzz_1e21_V_per_m2": 3.62, "asymmetry": 0.15, "isotope": "2H", "quadrupole_coupling_size_MHz": 0.25, "highest_NQR_line_MHz": 0.197}, "H17": {"Vzz_1e21_V_per_m2": 2.8, "asymmetry": 0.05, "isotope": "2H", "quadrupole_coupling_size_MHz": 0.194, "highest_NQR_line_MHz": 0.147}, "H18": {"Vzz_1e21_V_per_m2": 2.82, "asymmetry": 0.06, "isotope": "2H", "quadrupole_coupling_size_MHz": 0.195, "highest_NQR_line_MHz": 0.149}, "O1": {"Vzz_1e21_V_per_m2": 17.5, "asymmetry": 0.75, "Vzz_axis": "at 32° to its shortest bond (to C)", "isotope": "17O", "quadrupole_coupling_size_MHz": 10.8, "highest_NQR_line_MHz": 2.99}, "O2": {"Vzz_1e21_V_per_m2": -16.4, "asymmetry": 0.96, "Vzz_axis": "at 89° to the line to its nearest atom, an H", "isotope": "17O", "quadrupole_coupling_size_MHz": 10.2, "highest_NQR_line_MHz": 2.71}, "O3": {"Vzz_1e21_V_per_m2": -17.1, "asymmetry": 0.07, "Vzz_axis": "at 90° to its shortest bond (to C)", "isotope": "17O", "quadrupole_coupling_size_MHz": 10.6, "highest_NQR_line_MHz": 3.17}}}, "ground_state": {"method": "r²SCAN+rVV10", "program": "dft", "energy_above_hull_meV_per_atom": 176, "magnetic_order": "none"}, "notes_on_the_results": {"notes": ["By Löwdin's projections, O1's p orbital along the axis of Vzz holds 1.25 electrons, and the two across it 1.73 each on average; O2's p orbital along the axis of Vzz holds 1.91 electrons, and the two across it 1.49 each on average; O3's p orbital along the axis of Vzz holds 1.85 electrons, and the two across it 1.45 each on average. These counts move charge from anions to cations, so they compare only between sites with like neighbours, and to about 0.03 electron. In our tests such counts followed large changes of a gradient, but not always those of about 10%.", "Where the asymmetry is near 1, Vzz's sign and axis say little."]}, "run_times": {"this_property": ["r²SCAN+rVV10 single point with electric field gradients (74 atoms, 75 k-points): 48 s on 16 vCPUs (Intel Xeon).", "r²SCAN+rVV10 single point (74 atoms, 75 k-points): 26 s on 16 vCPUs (AMD EPYC).", "Together these used 20 vCPU-minutes."]}}